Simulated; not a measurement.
{"formula": "La4SI5", "space_group": "C2/m", "property": "plasma frequency and Fermi velocity", "method": {"name": "r²SCAN+rVV10", "program": "The DFT code and BoltzTraP2 26.3.1", "known_error": "In our tests on 28 metals, its plasma frequencies missed the measured ones by 13% in the median and were mostly too high, most of all in the magnets Fe and FeSn, at 1.7 and 2.6 times the measured."}, "notes": ["BoltzTraP2 interpolated the bands from 1352 irreducible k-points. The sums over the Fermi surface are at 300 K, without spin–orbit coupling. The plasma frequency is Drude's, unscreened. All electrons are taken to have one mean free path λ, which isn't calculated. Correlations that make electrons heavier are left out."], "values": {"plasma_frequency_eV": 1.56, "rms_fermi_velocity_1e5_m_per_s": 3.28, "resistivity_times_mean_free_path_1e-16_ohm_m2": 81.1, "lowest_plasma_frequency_eV": 0.39, "highest_plasma_frequency_eV": 2.56, "resistivity_times_mean_free_path_along_best_axis_1e-16_ohm_m2": 35.1, "resistivity_times_mean_free_path_along_worst_axis_1e-16_ohm_m2": 553}, "structure": {"cell": {"a": 19.405, "b": 4.234, "c": 9.042, "beta": 104.09}, "sites": [["La", "4i", 0.1478, 0, 0.0721], ["La", "4i", 0.4992, 0, 0.2115], ["S", "2a", 0, 0, 0], ["I", "2c", 0, 0, 0.5], ["I", "4i", 0.3276, 0, 0.1896], ["I", "4i", 0.3314, 0, 0.6493]], "relaxed_in": "r²SCAN+rVV10", "starting_structure": "a calculated one from the Alexandria database"}, "ground_state": {"method": "r²SCAN+rVV10", "program": "dft", "energy_above_hull_meV_per_atom": 0, "magnetic_order": "none"}, "notes_on_the_results": {"notes": ["The plasma frequency is 2.56 eV along b, 0.77 at 3° from a and 0.39 at 3° from the normal to the ab plane, with a root mean square of 1.56. On their own k-mesh, these sums have 0.31 states per eV and atom at the Fermi level.", "The resistivity times λ is 35.1 × 10⁻¹⁶ Ω m² along b, 149 at 3° from a and 553 at 3° from the normal to the ab plane, with a harmonic mean of 81.1."]}, "run_times": {"this_property": ["r²SCAN+rVV10 single point with band energies, 7 runs (10 atoms, 135 k-points): from 20 s (bands at 64 k-points) to 1.9 min (bands at 1,352 k-points) on 16 vCPUs (Intel Xeon), summing to 5.4 min.", "BoltzTraP2, band interpolation and Boltzmann transport, 4 runs (10 atoms, 5 bands): from 2 s (64 irreducible k-points) to 9 s (1,352 irreducible k-points) on 4 vCPUs (AMD EPYC), summing to 17 s.", "Together these used 87 vCPU-minutes."]}}